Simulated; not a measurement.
{"formula": "LaY2Cu", "space_group": "P4/mmm", "property": "electric field gradients and quadrupole couplings", "method": {"name": "r²SCAN", "program": "dft", "known_error": "In our tests on 74 crystals, 83 quadrupole couplings of various elements lay typically 10% from the measured ones, and within 25% four times in five, though small ones can be far off."}, "notes": ["The gradients are for atoms at rest. Vzz is the tensor's principal value of largest size. A coupling is the size of eQVzz/h, for the isotope's tabulated quadrupole moment Q (Stone, IAEA, INDC(NDS)-0833, 2021)."], "caution": "Some of these results are doubtful; see the notes after them.", "structure": {"cell": {"a": 3.501, "c": 9.204}, "sites": [["La", "1a", 0, 0, 0], ["Y", "2h", 0.5, 0.5, 0.3178], ["Cu", "1b", 0, 0, 0.5]], "relaxed_in": "r²SCAN", "starting_structure": "a calculated one from the Alexandria database"}, "values": {"sites": {"La": {"Vzz_1e21_V_per_m2": -13.4, "asymmetry": 0.0, "isotope": "139La", "quadrupole_coupling_size_MHz": 66.6, "highest_NQR_line_MHz": 14.3}, "Y": {"Vzz_1e21_V_per_m2": -1.34, "asymmetry": 0.0}, "Cu": {"Vzz_1e21_V_per_m2": 0.56, "asymmetry": 0.0, "Vzz_axis": "along c", "isotope": "63Cu", "quadrupole_coupling_size_MHz": 2.98, "highest_NQR_line_MHz": 1.49}}}, "ground_state": {"method": "r²SCAN", "program": "dft", "energy_above_hull_meV_per_atom": 55, "magnetic_order": "none"}, "notes_on_the_results": {"notes": ["By Löwdin's projections, Cu's d orbitals hold 9.69 electrons, and dxy + dx²−y² − (dxz + dyz)/2 − dz² is 0.00, with z along the axis of Vzz. These counts move charge from anions to cations, so they compare only between sites with like neighbours, and to about 0.03 electron. A positive imbalance makes Vzz more positive, but uneven p orbitals, which aren't counted, often outweigh it.", "At La and Y, a coarser mesh of k-points may change the gradient by up to a quarter, or by 0.04 × 10²¹ V/m² where it is small."]}, "run_times": {"this_property": ["r²SCAN single point with electric field gradients (4 atoms, 9,216 k-points): 18 s on 16 vCPUs (AMD EPYC).", "r²SCAN single point with electric field gradients (4 atoms, 3,468 k-points): 34 s on 4 vCPUs (AMD EPYC).", "r²SCAN single point (4 atoms, 1,960 k-points): 25 s on 4 vCPUs (AMD EPYC).", "Together these used 8.7 vCPU-minutes."]}}